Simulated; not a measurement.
{"formula": "BiNi2SnO6", "space_group": "R3", "property": "relaxed structure and formation energy", "method": {"name": "r²SCAN+U (U = 2.4 eV on Ni)", "program": "dft", "known_error": "On oxides and halides with a U in our tests, it missed measured formation enthalpies by 0.03 eV per atom and volumes by 1% on average. Its competing phases and elements may have used any of our builds. Put on one zero, their energies agreed within 0.13 meV per atom in nine of ten, but about one magnetic run in fifty ended in another state."}, "notes": ["A learned potential took the relaxation's first steps, and DFT finished it. No distortion of lower symmetry was looked for, except any that an order of spins or orbitals brings, so the crystal may be unstable against one.", "The values with spin–orbit coupling rest on a further run, with no atom moved and the spins started along c. All the others leave it out. In our tests on four compounds of Pb, formation energies lay 0.12 eV per atom below measured enthalpies on average without the coupling, and 0.03 below with it.", "The hull is built from a list of measured and predicted phases of these elements, in the same method. Most of those were relaxed by a learned potential and then loosely by DFT, which in a few left the potential's cell as it was.", "The energies of the metals with a U, and of O₂, F₂ and Cl₂, each have a shift that is fitted to measured formation enthalpies.", "A label such as Ni1 counts that element's sites, in the structure's order.", "Our list of phases has no other structure of this formula, so none was compared.", "Its gap is called direct or indirect in the zone of the magnetic cell, which is twice as large as the crystal's primitive cell and folds its bands.", "In our tests on oxides of divalent Mn or Ni, the gap in r²SCAN with a U was mostly too narrow, by up to 1.8 eV.", "r²SCAN+U can choose the wrong magnetic order, or give one to a crystal that really has none."], "caution": "Some of these results are doubtful; see the notes after them.", "structure": {"cell": {"a": 5.344, "c": 14.21}, "sites": [["Bi", "3a", 0, 0, 0], ["Ni", "3a", 0, 0, 0.2099], ["Ni", "3a", 0, 0, 0.7147], ["Sn", "3a", 0, 0, 0.5077], ["O", "9b", 0.0272, 0.3552, 0.7819], ["O", "9b", 0.0644, 0.703, 0.2778]], "relaxed_in": "r²SCAN+U (U = 2.4 eV on Ni)", "before_relaxation": {"source": "a calculated one from the Alexandria database", "space_group": "R3", "cell": {"a": 5.405, "c": 14.415}, "sites": [["Bi", "3a", 0, 0, 0], ["Ni", "3a", 0, 0, 0.2095], ["Ni", "3a", 0, 0, 0.7133], ["Sn", "3a", 0, 0, 0.506], ["O", "9b", 0.028, 0.3552, 0.7801], ["O", "9b", 0.0622, 0.6992, 0.2757]]}}, "values": {"formation_energy_eV_per_atom": -1.384, "energy_above_hull_meV_per_atom": 66, "band_gap_eV": 0.16, "gap_is_direct": false, "least_direct_gap_eV": 0.52, "density_g_per_cm3": 7.67, "volume_Å3_per_atom": 11.71, "magnetic_order": "antiferromagnetic", "kind_of_order_is_decided_in_this_method": true, "net_moment_μB_per_formula_unit": 0.0, "formation_energy_with_spin_orbit_eV_per_atom": -1.332, "band_gap_with_spin_orbit_eV": 0.15, "dimensions_of_bonding": 3, "is_polar": true, "nearest_neighbours_Å": {"Ni–O": 2.03, "Sn–O": 2.05, "Bi–O": 2.2}, "neighbours": {"Bi": "6 O (3 at 2.20 and 3 at 2.32 Å) [BiO₆ octahedron, angles 76 to 108°]", "Ni1": "6 O (3 at 2.03 and 3 at 2.13 Å) [NiO₆ octahedron, angles 83 to 99°]", "Ni2": "6 O (3 at 2.06 and 3 at 2.13 Å) [NiO₆ octahedron, angles 78 to 100°]", "Sn": "6 O (3 at 2.05 and 3 at 2.13 Å) [SnO₆ octahedron, angles 78 to 104°]", "O1": "1 Sn at 2.05 Å, 2 Ni at 2.06 and 2.13 Å and 1 Bi at 2.32 Å", "O2": "2 Ni at 2.03 and 2.13 Å, 1 Sn at 2.13 Å and 1 Bi at 2.20 Å"}, "shortest_distances_of_other_pairs_Å": {"Ni–Sn": 2.94, "Bi–Ni": 2.98, "Bi–Sn": 3.82, "Ni–Ni": 3.85}, "lowest_mixture_of_other_formulas": [{"formula": "Bi2Sn2O7", "space_group": "Cc", "share_of_atoms": 0.55, "formation_energy_eV_per_atom": -1.728, "structure_is_from": "OQMD"}, {"formula": "Ni7O8", "space_group": "Fm-3m", "share_of_atoms": 0.429, "formation_energy_eV_per_atom": -1.166, "structure_is_from": "our own calculations"}, {"formula": "O2", "share_of_atoms": 0.021}], "energy_above_that_mixture_meV_per_atom": 66}, "notes_on_the_results": {"notes": ["Through its 6 O, Bi shares a face with 1 Ni, edges with 3 Ni, and corners with 3 Ni and 6 Sn. Through its 6 O, Ni1 shares a face with 1 Bi, edges with 3 Sn, and corners with 3 Bi and 6 Ni (Ni–O–Ni 133 to 142°). Through its 6 O, Ni2 shares a face with 1 Sn, edges with 3 Bi, and corners with 6 Ni (Ni–O–Ni 133 to 142°) and 3 Sn. Through its 6 O, Sn shares a face with 1 Ni, edges with 3 Ni, and corners with 6 Bi and 3 Ni.", "The formation energy is relative to rhombohedral Bi, Ni's fitted energy, grey Sn and O₂'s fitted energy.", "Occupations of the d shells' natural orbitals, out of 1 for each spin, with U = 2.4 eV on Ni: Ni1, majority 1.00 × 3, 0.99 × 2 and minority 1.00 × 2, 0.99, 0.15 × 2; Ni2, majority 1.00 × 3, 0.99 × 2 and minority 0.99 × 3, 0.15 × 2.", "The electrons with a U may settle in several states, and this is the lowest that a search found in this cell.", "Spin–orbit coupling changes the gap by at most a third, and on average narrows the direct gaps by under a third of the least one, so the bands are taken not to be inverted by it."]}, "run_times": {"relaxation_and_ground_state": ["The learned potential PET-OMat, first guess at the structure, which DFT may not use (10 atoms): 9 s on 4 vCPUs (AMD EPYC).", "r²SCAN+U single point, 7 runs: from 7 s (20 atoms, 25 k-points, spin-polarised, light settings) to 24 s (10 atoms, 6×6×6 k-mesh, spin-polarised, light settings) on 4 vCPUs (AMD EPYC), summing to 1.8 min.", "r²SCAN+U single point, 10 runs (spin-polarised): from 9 s (20 atoms, 108 k-points, light settings) to 59 s (20 atoms, 400 k-points) on 16 vCPUs, summing to 3.9 min.", "r²SCAN+U search for the lowest filling of the orbitals, 2 runs (spin-polarised, light settings): 11 s (20 atoms, 16 k-points) and 25 s (10 atoms, 25 k-points) on 4 vCPUs (AMD EPYC).", "r²SCAN+U relaxation, 4 runs (spin-polarised): from 17 s (10 atoms, 7×7×7 k-mesh, 5 steps) to 29 s (20 atoms, 80 k-points, 5 steps) on 16 vCPUs (AMD EPYC), summing to 91 s.", "r²SCAN+U single point with band energies, 3 runs (20 atoms, 400 k-points, spin-polarised): from 27 s (bands at 7 k-points) to 37 s (bands at 47 k-points) on 16 vCPUs (AMD EPYC), summing to 98 s.", "r²SCAN+U single point with band energies (20 atoms, 50 k-points, bands at 9 k-points, spin-polarised): 20 s on 4 vCPUs (AMD EPYC).", "r²SCAN+U+SOC single point with band energies, 2 runs (20 atoms, 50 k-points): 22 s (with a search for the band edges over many further k-points) and 23 s (bands at 9 k-points) on 16 vCPUs (AMD EPYC).", "Together these used 2.3 vCPU-hours."]}}